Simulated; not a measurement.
{"material": "amorphous Tm₂O₃ on monolayer MoSe₂", "family": "amorphous insulators on monolayer channels", "design": {"channel": "MoSe2", "host": "Tm", "guest": null, "share": 0.4, "nitrogen": 0}, "what": "one periodic stack of amorphous Tm₂O₃ and monolayer MoSe₂, with two interfaces", "formula": "Mo12Tm46H8O73Se24", "method": "A stack is periodic, with one perfect trigonal prismatic sheet of 12 formula units between the two faces of a film of the insulator. The film was melted and quenched alone by the learned potential PET-MAD, with every mass set to 25 u, and four hydrogens on each face, which extra anions balance (two H₂O in an oxide). Restraints kept it within 21 Å, the anions apart, and each hydrogen on an anion near its face. That potential, with D3's dispersion, laid the sheet on the film and set the stack's height. Then r²SCAN+rVV10 relaxed its atoms for up to about eight steps at Γ, and r²SCAN at one other k-point lined up the sheet and the film's middle by the potentials at their atoms. The insulator's edges are medians over 6 cells of the glass alone, which PET-MAD quenched and r²SCAN relaxed. They are from PBE0 with 1/ε∞ of exact exchange, in one snapshot of PET-MAD's zero-point and 300 K vibrations. The sheet is cut from the 2H crystal, as r²SCAN+rVV10 relaxes that. Its edges are the free sheet's in HSE06, each moved as spin–orbit coupling moves r²SCAN's. The code is our DFT code, but for the crystal, the spin–orbit shifts and the glass's ε∞, which are VASP's.", "check_against_measurements": {"summary": "This method failed its check, against 20 barriers for holes by photoemission on MoS₂ and WS₂ of one or more layers. A change of insulator was 1.31 eV off (root mean square), where 0.5 was allowed and predicting no change gives 1.28. The values were 1.0 eV off, and the worst, one each of TiO₂ and ZnO, 2.5 eV. Three changes of channel on silica were 0.95 eV off, against 0.57. Six conduction edges by internal photoemission were from 0.4 eV too low to 1.4 eV too high. These figures are from before hydrogen was tethered to the anions in the melt. The channel's gap, which the barrier for electrons subtracts, is unchecked, as are the density, the permittivity and the bonds.", "properties": {}}, "known_limit": "Where our DFT code holds a lanthanide's 4f shell in the core, it uses pslibrary's PAW files with an added f projector. That projector was set by agreement with VASP, so a repeat in VASP isn't wholly independent.", "caveats": ["The barriers rest on the dipoles of the film's faces, which the potential and the assumed amount of hydrogen set, and the standard errors leave that out. The potential feels no long-range field, and nothing keeps a film unpolarised. So a stack's barriers are for the film's middle, between faces whose own can differ by 2 eV. An insulator that is grown on a sheet may meet it quite differently, and its screening of the sheet's gap isn't included.", "A stack has a gap if r²SCAN gives it over 0.3 eV at its one k-point. The others are averaged in, and the mean is unsound if they are the majority.", "The learned potential treated Tm as Lu. DFT has Tm with its 4f shell in the core, so the edges leave out any 4f levels.", "By our own rule, a cell is partly crystallised if its cations' strongest Bragg peak is over half a perfect crystal's. Glassy ones have 0.15 to 0.4 of it, and some lie between.", "The hybrid's gaps of these glasses can miss those of real films by about 2 eV either way. Silica's is 9.9 eV against a measured 8.9 (Afanas'ev and Stesmans, 2000).", "The quick quench leaves defects in some films, such as molecules of water, or silicon with under four anions."], "this_stack": {"electron_barrier_ev": 2.461, "hole_barrier_ev": 1.397, "r2scan_gap_at_one_k_point_ev": 1.918}, "mean_of_all_stacks": {"electron_barrier_ev": 2.892, "hole_barrier_ev": 0.966, "percent_with_a_gap": 100.0}, "partly_crystallised": false, "strongest_bragg_peak_of_the_cations": 0.407, "closest_pair_across_without_hydrogen": {"atoms": "Se–O", "angstrom": 2.89}, "hydrogens_on_no_anion": 0, "oxygens_with_two_or_more_hydrogens": 0, "quench_ps": 15.9, "structure_from_learned_potential": {"lattice_angstrom": [[11.46, 0.0, 0.0], [-5.73, 9.924, 0.0], [0.0, 0.0, 22.283]], "sites_fractional": [["Mo", 0.1541, 0.6277, 0.0617], ["Se", 0.8209, 0.2971, 0.9859], ["Se", 0.8185, 0.2956, 0.1353], ["Mo", 0.3215, 0.9631, 0.0605], ["Se", 0.9885, 0.6283, 0.9879], ["Se", 0.987, 0.6287, 0.1356], ["Mo", 0.1536, 0.1309, 0.0596], ["Se", 0.8204, 0.7959, 0.9875], ["Se", 0.8188, 0.7948, 0.1351], ["Mo", 0.3177, 0.462, 0.0612], ["Se", 0.9863, 0.1304, 0.986], ["Se", 0.9878, 0.131, 0.1339], ["Mo", 0.486, 0.7945, 0.0611], ["Se", 0.1531, 0.4628, 0.9861], ["Se", 0.1526, 0.4619, 0.1364], ["Mo", 0.4877, 0.2962, 0.0591], ["Se", 0.1527, 0.961, 0.9862], ["Se", 0.1547, 0.9651, 0.134], ["Mo", 0.6519, 0.628, 0.0606], ["Se", 0.3196, 0.2971, 0.9853], ["Se", 0.3225, 0.2968, 0.1328], ["Mo", 0.8215, 0.9637, 0.0611], ["Se", 0.4829, 0.6265, 0.988], ["Se", 0.486, 0.628, 0.1352], ["Mo", 0.6533, 0.1307, 0.0601], ["Se", 0.3202, 0.7951, 0.9867], ["Se", 0.3215, 0.797, 0.1348], ["Mo", 0.8204, 0.4624, 0.0609], ["Se", 0.4862, 0.1286, 0.9854], ["Se", 0.4869, 0.1302, 0.1343], ["Mo", 0.9867, 0.7944, 0.0617], ["Se", 0.6552, 0.4644, 0.9855], ["Se", 0.6522, 0.4621, 0.1337], ["Mo", 0.9873, 0.2978, 0.0608], ["Se", 0.6538, 0.9611, 0.987], ["Se", 0.6545, 0.9647, 0.1342], ["Tm", 0.6427, 0.9738, 0.6544], ["O", 0.9328, 0.529, 0.4955], ["O", 0.4546, 0.3363, 0.8282], ["Tm", 0.3958, 0.9885, 0.7221], ["Tm", 0.913, 0.5309, 0.8131], ["O", 0.0904, 0.735, 0.3849], ["Tm", 0.0666, 0.3604, 0.7789], ["Tm", 0.6662, 0.539, 0.5515], ["O", 0.8903, 0.2649, 0.4697], ["O", 0.4948, 0.5211, 0.7395], ["Tm", 0.6735, 0.719, 0.7075], ["O", 0.2153, 0.515, 0.7119], ["Tm", 0.3653, 0.4857, 0.6582], ["O", 0.1755, 0.111, 0.4672], ["O", 0.4388, 0.8609, 0.5065], ["O", 0.6907, 0.8239, 0.3496], ["Tm", 0.0811, 0.4651, 0.5169], ["O", 0.8871, 0.169, 0.7999], ["O", 0.8291, 0.7079, 0.5987], ["O", 0.4139, 0.6493, 0.4454], ["O", 0.1465, 0.5212, 0.4241], ["O", 0.0065, 0.78, 0.2682], ["O", 0.4847, 0.0264, 0.6282], ["O", 0.8174, 0.4051, 0.3813], ["Tm", 0.6977, 0.2774, 0.3068], ["O", 0.0875, 0.1918, 0.7221], ["O", 0.9814, 0.5928, 0.6301], ["O", 0.6309, 0.2782, 0.6954], ["O", 0.9087, 0.3981, 0.7398], ["O", 0.1679, 0.3425, 0.5005], ["O", 0.5247, 0.7967, 0.2603], ["O", 0.7276, 0.8518, 0.7795], ["O", 0.8505, 0.1992, 0.3161], ["O", 0.5446, 0.2304, 0.3734], ["Tm", 0.1763, 0.6096, 0.6367], ["Tm", 0.6336, 0.0111, 0.4764], ["Tm", 0.1053, 0.9285, 0.4188], ["O", 0.6216, 0.0788, 0.8539], ["O", 0.3352, 0.1436, 0.7114], ["Tm", 0.4786, 0.7157, 0.5446], ["O", 0.1221, 0.8767, 0.6083], ["O", 0.6075, 0.6993, 0.8726], ["O", 0.326, 0.1217, 0.5723], ["O", 0.6602, 0.9344, 0.5632], ["Tm", 0.7432, 0.3366, 0.4795], ["O", 0.7135, 0.3758, 0.5736], ["O", 0.001, 0.0794, 0.5693], ["Tm", 0.2964, 0.2818, 0.5396], ["Tm", 0.8172, 0.8874, 0.5682], ["O", 0.4096, 0.7059, 0.8132], ["Tm", 0.1397, 0.7061, 0.2955], ["Tm", 0.5715, 0.4416, 0.3744], ["O", 0.2865, 0.8966, 0.8024], ["O", 0.928, 0.7819, 0.4712], ["O", 0.6401, 0.421, 0.281], ["O", 0.9999, 0.9635, 0.3439], ["Tm", 0.1653, 0.9854, 0.2738], ["Tm", 0.0944, 0.8716, 0.812], ["O", 0.0569, 0.4867, 0.2903], ["Tm", 0.8365, 0.7977, 0.2912], ["O", 0.2772, 0.0388, 0.3575], ["Tm", 0.2715, 0.7409, 0.442], ["Tm", 0.0041, 0.1379, 0.3036], ["Tm", 0.4764, 0.7092, 0.3503], ["O", 0.3227, 0.7639, 0.3478], ["O", 0.5589, 0.1513, 0.4983], ["Tm", 0.8412, 0.3806, 0.6494], ["Tm", 0.7304, 0.2025, 0.7718], ["O", 0.7682, 0.5988, 0.7237], ["Tm", 0.32, 0.924, 0.5627], ["O", 0.7113, 0.3648, 0.8175], ["O", 0.2649, 0.9275, 0.4695], ["O", 0.8141, 0.9689, 0.4672], ["Tm", 0.6906, 0.988, 0.2956], ["Tm", 0.0082, 0.1483, 0.4718], ["Tm", 0.7472, 0.7752, 0.4329], ["O", 0.5846, 0.0891, 0.2687], ["Tm", 0.4295, 0.5366, 0.8283], ["Tm", 0.4242, 0.9841, 0.3283], ["O", 0.289, 0.7921, 0.6839], ["O", 0.5765, 0.9878, 0.7455], ["O", 0.2971, 0.5541, 0.5822], ["O", 0.2803, 0.8969, 0.258], ["O", 0.6485, 0.7024, 0.516], ["O", 0.687, 0.4907, 0.461], ["O", 0.4343, 0.5061, 0.3471], ["O", 0.0848, 0.0475, 0.8305], ["Tm", 0.5244, 0.2282, 0.611], ["Tm", 0.9785, 0.3638, 0.3773], ["O", 0.5732, 0.9653, 0.3839], ["Tm", 0.0008, 0.7098, 0.5487], ["O", 0.1827, 0.6932, 0.5409], ["O", 0.0899, 0.2585, 0.3826], ["Tm", 0.2857, 0.4305, 0.4178], ["Tm", 0.3912, 0.1461, 0.443], ["Tm", 0.5906, 0.8811, 0.8294], ["O", 0.411, 0.3465, 0.451], ["O", 0.4843, 0.4103, 0.5958], ["O", 0.2361, 0.3694, 0.8225], ["Tm", 0.6071, 0.4089, 0.7529], ["O", 0.1817, 0.1812, 0.257], ["O", 0.0145, 0.3883, 0.6053], ["Tm", 0.8928, 0.6039, 0.4132], ["O", 0.2213, 0.2819, 0.6268], ["O", 0.0442, 0.6944, 0.7577], ["O", 0.9227, 0.7098, 0.8589], ["O", 0.5345, 0.7078, 0.6422], ["O", 0.7611, 0.6445, 0.3627], ["Tm", 0.1701, 0.0695, 0.6489], ["Tm", 0.2457, 0.2065, 0.7878], ["O", 0.8018, 0.1731, 0.6642], ["O", 0.0893, 0.5266, 0.8317], ["Tm", 0.0016, 0.2106, 0.6365], ["Tm", 0.2343, 0.6893, 0.7751], ["O", 0.813, 0.9258, 0.6652], ["Tm", 0.9249, 0.0178, 0.7661], ["Tm", 0.9605, 0.7354, 0.6817], ["O", 0.8509, 0.9753, 0.254], ["O", 0.0453, 0.9273, 0.7243], ["H", 0.6071, 0.4355, 0.2438], ["H", 0.0401, 0.4423, 0.252], ["H", 0.4663, 0.7881, 0.2277], ["H", 0.2423, 0.2516, 0.2302], ["H", 0.6982, 0.7168, 0.8683], ["H", 0.8957, 0.7166, 0.899], ["H", 0.6442, 0.1286, 0.8907], ["H", 0.5019, 0.3115, 0.8566]]}, "structure_after_r2scan": {"lattice_angstrom": [[11.46, 0.0, 0.0], [-5.73, 9.924, 0.0], [0.0, 0.0, 22.283]], "sites_fractional": [["Mo", 0.1331, 0.5938, 0.0556], ["Se", 0.8007, 0.2637, 0.9807], ["Se", 0.7989, 0.2606, 0.1298], ["Mo", 0.3004, 0.9281, 0.0548], ["Se", 0.9672, 0.5943, 0.9817], ["Se", 0.9668, 0.5937, 0.1312], ["Mo", 0.1326, 0.0956, 0.0533], ["Se", 0.7997, 0.7614, 0.9834], ["Se", 0.7984, 0.7613, 0.1311], ["Mo", 0.2981, 0.427, 0.055], ["Se", 0.9655, 0.0951, 0.979], ["Se", 0.9688, 0.0968, 0.129], ["Mo", 0.4661, 0.7606, 0.055], ["Se", 0.1326, 0.4282, 0.9798], ["Se", 0.1322, 0.4264, 0.1302], ["Mo", 0.4664, 0.2606, 0.053], ["Se", 0.1316, 0.9255, 0.9803], ["Se", 0.135, 0.9316, 0.129], ["Mo", 0.6312, 0.594, 0.0555], ["Se", 0.2989, 0.2618, 0.9786], ["Se", 0.3015, 0.2608, 0.1273], ["Mo", 0.8012, 0.93, 0.0556], ["Se", 0.4635, 0.5919, 0.981], ["Se", 0.4645, 0.5938, 0.1301], ["Mo", 0.632, 0.0951, 0.0544], ["Se", 0.299, 0.7601, 0.9802], ["Se", 0.3003, 0.7618, 0.1296], ["Mo", 0.8001, 0.4288, 0.0556], ["Se", 0.4649, 0.0931, 0.979], ["Se", 0.4661, 0.0952, 0.1292], ["Mo", 0.9665, 0.7603, 0.0569], ["Se", 0.635, 0.4304, 0.9798], ["Se", 0.6304, 0.4258, 0.1287], ["Mo", 0.9665, 0.2613, 0.0546], ["Se", 0.6333, 0.9274, 0.9806], ["Se", 0.634, 0.9301, 0.1291], ["Tm", 0.65, 0.9837, 0.6557], ["O", 0.9352, 0.5373, 0.5016], ["O", 0.4647, 0.3489, 0.834], ["Tm", 0.4041, 0.9987, 0.7253], ["Tm", 0.9198, 0.5406, 0.8163], ["O", 0.0901, 0.7417, 0.3861], ["Tm", 0.0763, 0.3702, 0.7824], ["Tm", 0.6728, 0.5484, 0.5546], ["O", 0.8952, 0.2729, 0.4716], ["O", 0.5098, 0.5358, 0.7409], ["Tm", 0.6925, 0.7275, 0.7027], ["O", 0.2255, 0.5279, 0.7166], ["Tm", 0.3727, 0.4951, 0.6608], ["O", 0.181, 0.1212, 0.4655], ["O", 0.4439, 0.8698, 0.5066], ["O", 0.6886, 0.826, 0.3448], ["Tm", 0.0893, 0.4766, 0.5207], ["O", 0.8962, 0.1759, 0.8026], ["O", 0.83, 0.7179, 0.6074], ["O", 0.4227, 0.6618, 0.4427], ["O", 0.1486, 0.5301, 0.4256], ["O", 0.0084, 0.7839, 0.2644], ["O", 0.491, 0.0382, 0.6304], ["O", 0.8134, 0.4066, 0.3854], ["Tm", 0.7042, 0.2908, 0.3059], ["O", 0.0988, 0.2028, 0.7251], ["O", 0.9897, 0.6041, 0.6336], ["O", 0.641, 0.2861, 0.7023], ["O", 0.9179, 0.4081, 0.7442], ["O", 0.1752, 0.3542, 0.5002], ["O", 0.5094, 0.8171, 0.2581], ["O", 0.7361, 0.8539, 0.7778], ["O", 0.8548, 0.2059, 0.3156], ["O", 0.5374, 0.2368, 0.3656], ["Tm", 0.1846, 0.6209, 0.6408], ["Tm", 0.6372, 0.0177, 0.4743], ["Tm", 0.1048, 0.9348, 0.4185], ["O", 0.631, 0.0857, 0.8574], ["O", 0.3559, 0.1665, 0.7097], ["Tm", 0.4851, 0.7254, 0.5458], ["O", 0.1312, 0.8882, 0.612], ["O", 0.6273, 0.7135, 0.8759], ["O", 0.3313, 0.133, 0.5743], ["O", 0.6673, 0.9443, 0.5634], ["Tm", 0.7471, 0.3424, 0.4856], ["O", 0.71, 0.3787, 0.5794], ["O", 0.009, 0.0922, 0.5679], ["Tm", 0.3024, 0.2928, 0.5402], ["Tm", 0.8264, 0.8979, 0.5681], ["O", 0.4189, 0.7174, 0.8218], ["Tm", 0.1396, 0.7111, 0.297], ["Tm", 0.577, 0.4502, 0.3752], ["O", 0.3002, 0.9128, 0.8075], ["O", 0.9275, 0.7895, 0.4749], ["O", 0.6614, 0.4477, 0.279], ["O", 0.9978, 0.9635, 0.3423], ["Tm", 0.1657, 0.9883, 0.2698], ["Tm", 0.1068, 0.8845, 0.8199], ["O", 0.0453, 0.4912, 0.2914], ["Tm", 0.836, 0.7967, 0.2901], ["O", 0.2736, 0.0391, 0.3542], ["Tm", 0.2758, 0.7515, 0.4422], ["Tm", 0.0063, 0.141, 0.3045], ["Tm", 0.4756, 0.7172, 0.3468], ["O", 0.3215, 0.7718, 0.3476], ["O", 0.5603, 0.1551, 0.4919], ["Tm", 0.8476, 0.3917, 0.6537], ["Tm", 0.7389, 0.2106, 0.7747], ["O", 0.7853, 0.6053, 0.7295], ["Tm", 0.3297, 0.9395, 0.5622], ["O", 0.7183, 0.3707, 0.8233], ["O", 0.2685, 0.9378, 0.4688], ["O", 0.8177, 0.9783, 0.4653], ["Tm", 0.6938, 0.9962, 0.2931], ["Tm", 0.0132, 0.1582, 0.4729], ["Tm", 0.7451, 0.7824, 0.4325], ["O", 0.5929, 0.1041, 0.2655], ["Tm", 0.4434, 0.549, 0.8303], ["Tm", 0.4287, 0.9942, 0.3247], ["O", 0.2939, 0.8013, 0.69], ["O", 0.5839, 0.9945, 0.7476], ["O", 0.3031, 0.564, 0.5847], ["O", 0.2832, 0.9006, 0.254], ["O", 0.6553, 0.7118, 0.5177], ["O", 0.6889, 0.4946, 0.4638], ["O", 0.4382, 0.5128, 0.3449], ["O", 0.0952, 0.0614, 0.8353], ["Tm", 0.5207, 0.2411, 0.6222], ["Tm", 0.9786, 0.3687, 0.3802], ["O", 0.5752, 0.9707, 0.3809], ["Tm", 0.0074, 0.7217, 0.5528], ["O", 0.1886, 0.7051, 0.5436], ["O", 0.0942, 0.2671, 0.3819], ["Tm", 0.2904, 0.4408, 0.4172], ["Tm", 0.3929, 0.1541, 0.4399], ["Tm", 0.6036, 0.8914, 0.8299], ["O", 0.4162, 0.3572, 0.4503], ["O", 0.4893, 0.4248, 0.5987], ["O", 0.2496, 0.3814, 0.8243], ["Tm", 0.6172, 0.4192, 0.7582], ["O", 0.1826, 0.1884, 0.2531], ["O", 0.0194, 0.3961, 0.6089], ["Tm", 0.8946, 0.6088, 0.4178], ["O", 0.2266, 0.2926, 0.628], ["O", 0.0587, 0.7088, 0.7648], ["O", 0.9276, 0.7202, 0.8619], ["O", 0.5453, 0.7204, 0.643], ["O", 0.767, 0.653, 0.3653], ["Tm", 0.1793, 0.0831, 0.6514], ["Tm", 0.2569, 0.2165, 0.7904], ["O", 0.8074, 0.1837, 0.6692], ["O", 0.0967, 0.5354, 0.8367], ["Tm", 0.0039, 0.2153, 0.639], ["Tm", 0.2453, 0.7002, 0.781], ["O", 0.8318, 0.9479, 0.6655], ["Tm", 0.9347, 0.0263, 0.7681], ["Tm", 0.9803, 0.7498, 0.6877], ["O", 0.8538, 0.9784, 0.2515], ["O", 0.0676, 0.9451, 0.7298], ["H", 0.6093, 0.441, 0.244], ["H", 0.0261, 0.44, 0.2549], ["H", 0.4437, 0.8284, 0.2355], ["H", 0.2644, 0.2741, 0.2515], ["H", 0.7123, 0.7352, 0.8577], ["H", 0.8802, 0.7264, 0.8963], ["H", 0.6581, 0.1437, 0.8919], ["H", 0.517, 0.3245, 0.8599]]}, "definitions": "The barrier for holes is the channel's valence edge less the insulator's, and that for electrons is the insulator's conduction edge less the channel's. By our own rule, the glass's valence edge passes over one filled level for every 20 anions, which in oxides usually puts it 0.2 to 0.7 eV under the highest, and with nitrogen can put it further. Its conduction edge passes over up to as many empty levels that are spread over fewer than ten atoms.", "run_times": ["r²SCAN and HSE06 on the channel in our DFT code, 2 runs (3 to 12 atoms): 10 to 58 s each on 16 vCPUs (AMD EPYC).", "melt, quench and vibrations of the glass with PET-MAD, 6 runs (100 atoms): 1,040 to 2,305 s each on 4 vCPUs (AMD EPYC, Intel Xeon).", "r²SCAN relaxation of the glass in our DFT code, 6 runs (100 atoms): 101 to 878 s each on 16 vCPUs (AMD EPYC, Intel Xeon).", "levels of the glass in our DFT code, once with HSE06 and twice with dielectric-dependent PBE0, 6 runs (100 atoms): 205 to 472 s each on 16 vCPUs (AMD EPYC, Intel Xeon).", "melt and quench of the film with PET-MAD, 16 runs (127 atoms): 1,389 to 2,762 s each on 4 vCPUs (AMD EPYC).", "relaxation of the sheet on the film with PET-MAD and D3, 16 runs (163 atoms): 242 to 741 s each on 4 vCPUs (AMD EPYC, Intel Xeon).", "r²SCAN+rVV10 relaxation of the stack in our DFT code, 16 runs (163 atoms): 78 to 341 s each on 16 vCPUs (AMD EPYC, Intel Xeon)."]}